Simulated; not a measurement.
{"formula": "Hf3Zr3FeGa2", "space_group": "P-62m", "property": "magnetic moments under pressure", "method": {"name": "r²SCAN, from cells of slightly less and more volume with the shape and atoms relaxed, at 0 K", "program": "dft", "known_error": "In our tests of r²SCAN on three strongly magnetic metals, the net moment's fall with pressure was within 12% of the measured one in two of them, but three times too small in YFe₂, and in 29 crystals whose d ln m/d ln V was 1 or more, another meta-GGA found no magnetic order in half, and typically differed by a factor of two in the rest."}, "notes": ["The values leave out spin–orbit coupling.", "The remaining notes are on the crystal's structure and ground state.", "r²SCAN puts the magnetic metals Cr, Fe and Co too low in energy beside many of their compounds, so one that has been made can seem unstable, most of all where that element is among its competing phases.", "r²SCAN can give a metal moments that are too large, or that the real one lacks, and can choose the wrong order."], "caution": "The crystal's structure or ground state is in some doubt; see the notes after the results.", "structure": {"cell": {"a": 7.75, "c": 3.394}, "sites": [["Hf", "3f", 0.2479, 0, 0], ["Zr", "3g", 0.5995, 0, 0.5], ["Fe", "1b", 0, 0, 0.5], ["Ga", "2c", "1/3", "2/3", 0]], "relaxed_in": "r²SCAN", "starting_structure": "a calculated one from the Open Quantum Materials Database"}, "values": {"log_moment_slope_with_log_volume": 5.2, "hydrostatic_bulk_modulus_GPa": 109}, "ground_state": {"method": "r²SCAN", "program": "dft", "energy_above_hull_meV_per_atom": 35, "magnetic_order": "antiferromagnetic"}, "notes_on_the_results": {"notes": ["With 2% less and more volume (steps of 0.02 in ln V), and the shape and atoms relaxed, in the same magnetic order, the pressure changes by +2.25 and −2.10 GPa, which is a bulk modulus of 109 GPa. Each 1% of volume changes a by 0.25% and c by 0.50%.", "The integral of the spin density's size, which is 0.27 μB per atom, changes by −11.38% when squeezed and by +9.40% when stretched, so d ln m/d ln V is 5.20.", "The remaining notes are on the crystal's structure and ground state.", "In its magnetic order, a distortion shifts atoms by up to 0.02 Å, which is averaged out in the structure that is given."]}, "run_times": {"this_property": ["r²SCAN relaxation in a fixed cell, 8 runs (18 atoms, 264 k-points, spin-polarised): from 87 s (2 steps) to 5.8 min (3 steps) on 16 vCPUs, summing to 22 min."]}}